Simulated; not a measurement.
{"formula": "Li3AmO4", "space_group": "I4/mmm", "property": "refractive index and optical absorption", "method": {"name": "r²SCAN by independent particles, moved to HSE06's gap, without excitons, local fields, phonons or spin–orbit coupling", "program": "dft", "known_error": "We have no test on magnets, and in our tests on 54 other crystals with direct gaps over 1.2 eV, it missed the refractive index measured below the gap by 3% on average."}, "notes": ["Spin–orbit coupling, which is left out, splits a partly filled f shell, and may change the gap and this spectrum markedly.", "The onsets share the error of HSE06's gap. We have no test on such magnets, and in our tests on four magnetic dioxides of actinides HSE06 missed the measured gap by 0.3 eV on average.", "The remaining notes are on the crystal's structure and ground state.", "Nearly all the compounds of Am from which the hull is built are copies of like elements' compounds, so a missing competing phase is likelier than usual.", "A partly filled 5f shell has several states in r²SCAN, and a calculation can end in one that is up to 0.1 eV per atom above the lowest, with another gap and another ranking of the magnetic orders. In our tests against measurement, r²SCAN bound trivalent americium too weakly, by about 0.8 eV for each Am atom, and tetravalent by 0.4. So it can make americium divalent where it really isn't.", "r²SCAN puts the filled 5f levels of americium too high and the empty ones too low, so the real gap may be much wider than r²SCAN's, as it was by 1.5 to 2 eV in our tests of three dioxides.", "With spin–orbit coupling a gap in r²SCAN is usually too narrow, so it needn't be nearer the real one than the gap without.", "r²SCAN can choose the wrong magnetic order, or give one to a crystal that really has none."], "caution": "Some of these results are doubtful; see the notes after them.", "values": {"refractive_index_at_long_wavelengths": 2.09, "electronic_permittivity": 4.35, "refractive_index_at_589_nm": 2.15, "refractive_index_at_589_nm_by_polarisation": {"across c": 2.09, "along c": 2.28}, "birefringence_at_long_wavelengths": 0.181, "birefringence_at_589_nm": 0.186, "abbe_number": 20, "onset_of_direct_absorption_at_1_per_μm_eV": 3.2, "onset_above_band_gap_eV": 0.12, "onset_of_direct_absorption_at_10_per_μm_eV": 3.38, "direct_absorption_at_589_nm_per_μm": 0, "efficiency_of_an_ideal_solar_cell_0.5_μm_thick_by_direct_absorption_percent": 2.3}, "structure": {"cell": {"a": 4.406, "c": 8.352}, "sites": [["Li", "2a", 0, 0, 0], ["Li", "4d", 0, 0.5, 0.25], ["Am", "2b", 0, 0, 0.5], ["O", "4c", 0, 0.5, 0], ["O", "4e", 0, 0, 0.2635]], "relaxed_in": "r²SCAN", "starting_structure": "a guess, made by putting other elements into another crystal's structure, with its cell estimated from like compounds, by learned potentials and a fit to DFT's volumes"}, "ground_state": {"method": "r²SCAN", "program": "dft", "energy_above_hull_meV_per_atom": 0, "magnetic_order": "antiferromagnetic"}, "notes_on_the_results": {"notes": ["Every transition is moved up by 1.87 eV, which makes the least direct gap 3.16 eV, as in HSE06. The band gap in HSE06 is 3.08 eV, and without phonons nothing is absorbed between the two.", "The transition across r²SCAN's least direct gap is forbidden or nearly so: its Kane energy 2|p|²/m is under 0.01 eV. The first transition at that point whose mean Kane energy is 1 eV or more lies 2.57 eV higher.", "The polarisations' onsets lie close together: their spread, from where one reaches 1 per μm to where all do, is 0.07 eV.", "Up to 10 eV, the mean ε₂, smoothed by 0.1 eV, has peaks of 0.84 at 3.4 eV, 5.0 at 5.8 eV, 6.5 at 7.4 eV and 3.0 at 8.6 eV.", "Sunlight (AM1.5G) offers 1.4 mA/cm² above the band gap of 3.08 eV, of which a film 500 nm thick on a mirror, with no reflection at its front, absorbs 0.9 by direct transitions. With only the radiative loss of a perfect absorber with that gap, a film's efficiency would be 2.3%. That is as uncertain as the absorption near the edge.", "The shift exceeds the gap that it corrects, so the strength of the absorption near the edge is uncertain. Where that absorption is strong, the index is uncertain too, even at long wavelengths. In a magnet one shift for all transitions is crude, and those within an ion's own shell, which colour many such crystals, are missing. With Am, spin–orbit coupling could lower the edge by anything from almost nothing to about 1.2 eV, and no value from this spectrum is corrected for that. If p, d or f levels of Am form a band edge, spin–orbit coupling mixes them, which can brighten a weak or forbidden transition, though not one that parity forbids. r²SCAN misplaces the f levels of Am, so the transitions from or to them are unreliable.", "The order of its spins splits polarisations that the given structure makes alike, so the spread of the onsets is unsure, and the birefringence may owe something to that order.", "The remaining notes are on the crystal's structure and ground state.", "The ground state's moments on americium are the spins alone, without the orbital moments that spin–orbit coupling brings. The real moments on americium, and their order, may be quite different, or they may vanish."]}, "run_times": {"this_property": ["HSE06 single point with band energies (16 atoms, 48 k-points, bands at 7 k-points, spin-polarised): 2.8 min on 16 vCPUs (AMD EPYC).", "PBEsol+U single point, 2 runs (16 atoms, 3×3×3 k-mesh, spin-polarised): 5 to 6 s each on 4 vCPUs (Intel Xeon).", "PBEsol+U search for the lowest filling of the orbitals (16 atoms, 3×3×3 k-mesh, spin-polarised, light settings): 9 s on 4 vCPUs (Intel Xeon).", "HSE06 single point (16 atoms, 48 k-points, spin-polarised): 57 s on 16 vCPUs (AMD EPYC).", "r²SCAN single point with independent-particle optics, 2 runs (16 atoms, 216 k-points, spin-polarised): 14 s (1 k-point for the optics, 44 empty bands) and 75 s (64 empty bands, k·p interpolation between the k-points) on 16 vCPUs.", "Together these used 86 vCPU-minutes."]}}